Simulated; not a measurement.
{"material": "amorphous Al₆₉Si₃₁ oxide", "family": "silicate glasses and oxynitrides", "design": {"base": "Al", "second": "Si", "second_percent": 31, "third": null, "third_percent": 0, "fourth": null, "fourth_percent": 0, "nitrogen": 0}, "nominal_atomic_percent": {"Al": 25.99, "O": 62.34, "Si": 11.68}, "method": "One cell of this glass, which learned potentials quenched from the melt and DFT then relaxed. One cell's values scatter about the glass's. Springs kept the hot anions from pairing. So fast a quench leaves more disorder than a real glass has, and the composition may really crystallise or unmix. VASP then calculated the cells in r²SCAN+rVV10 at one k-point, without spin. A learned potential proposes how the ions follow a strain or a field, and directions in which it slides are pinned. That can leave one cell's modulus a fifth too high. The moduli are Voigt's averages, an upper bound. Neighbours are counted within 1.32 times the cation's usual distance to its three nearest anions, and their means are over the cations. The mean bond length averages each kind of bond's median. The formation energy is from the elements' crystals and molecules, with no correction. The electrons' responses are plain r²SCAN's. The spectrum is of independent electrons on a finer mesh, with the empty bands raised by HSE06's shift. Tauc's line is fitted where α is 30,000 to 200,000 per cm, and no gap is given where it ends well below the cells' lowest transitions. The index is at 633 nm, from ε∞ in a finite field, with that spectrum's dispersion.", "check_against_measurements": {"summary": "Against measurements on dense films and bulk glasses of oxides and oxynitrides, this method's mean error, and its root-mean-square error in a change, were: density 1% low and 5% (45 cases); Young's modulus 18% low and 21% (29 cases); index 1% high and 3% (34 cases); dielectric constant κ 3% low and 37% (76 cases); Tauc gap 13% low and 23% (31 cases, and 1 with no value). Over amorphous materials of all sorts, they were 1% high and 2% for 50 bond lengths, and 1% high and 13% for 53 coordination numbers. No formation energy or thermal conductivity was compared.", "properties": {"density": {"bar": "met", "least_change_taken_as_resolved": "12%"}, "Young's modulus": {"bar": "missed, with an error in a change of 21% (23% among films), against a bar of 11% and 64% for predicting no change", "least_change_taken_as_resolved": "26%"}, "refractive index": {"bar": "missed, with an error in a change of 4.1% among films, against a bar of 3.5% and 19% for predicting no change", "least_change_taken_as_resolved": "7%"}, "dielectric constant κ": {"bar": "missed, with an error in a change of 37% (45% among films), against a bar of 15% and 90% for predicting no change", "least_change_taken_as_resolved": "45%"}, "Tauc gap": {"bar": "missed, with an error in a change of 23%, against a bar of 9% and 39% for predicting no change", "least_change_taken_as_resolved": "26%"}, "mean bond length": {"bar": "missed, with an error in a change of 2.7% among films, against a bar of 2% and 22% for predicting no change", "least_change_taken_as_resolved": "4%"}, "mean coordination number": {"bar": "missed, with an error in a change of 13% (15% among films), against a bar of 10% and 69% for predicting no change", "least_change_taken_as_resolved": "17%"}}}, "atoms_in_the_cell": {"Al": 26, "O": 63, "Si": 12}, "density_g_per_cm3": 2.843, "youngs_modulus_gpa": 92.261, "mean_coordination": 4.316, "mean_bond_length_angstrom": 1.754, "formation_energy_ev_per_atom": -3.094, "static_dielectric_constant": 7.887, "refractive_index": 1.606, "tauc_gap_ev": 6.003, "bulk_modulus_gpa": 74.621, "shear_modulus_gpa": 35.652, "electronic_dielectric_constant": 2.545, "hse06_gap_between_levels_at_gamma_ev": 5.592, "failures": [], "structure_from_the_learned_potential": {"cubic_cell_side_angstrom": 10.619, "positions_angstrom": {"Al": [[1.962, 0.193, 2.344], [0.116, 7.965, 3.208], [9.917, 10.476, 2.819], [1.076, 9.4, 5.33], [9.358, 5.686, 4.892], [7.636, 6.084, 6.914], [6.851, 3.436, 5.248], [5.895, 10.41, 9.399], [2.017, 3.965, 10.037], [6.3, 9.208, 6.967], [6.056, 7.962, 1.138], [7.833, 0.988, 7.291], [1.33, 6.892, 0.48], [0.28, 2.954, 1.88], [0.864, 8.555, 8.069], [5.015, 2.178, 6.78], [9.639, 4.395, 10.05], [8.155, 1.673, 10.353], [4.372, 5.326, 5.242], [3.707, 10.025, 7.348], [6.815, 3.806, 0.751], [1.996, 0.676, 9.534], [2.456, 1.497, 5.197], [8.52, 8.751, 5.471], [1.774, 6.41, 5.63], [3.57, 9.623, 0.283]], "O": [[7.976, 6.606, 8.52], [1.872, 4.751, 8.498], [1.564, 3.759, 2.716], [8.397, 0.637, 3.056], [8.001, 4.744, 5.687], [4.672, 8.386, 7.185], [9.614, 0.776, 10.494], [0.445, 1.264, 2.383], [6.78, 2.092, 6.408], [2.212, 0.248, 0.613], [0.845, 6.851, 7.111], [10.445, 9.576, 6.86], [2.863, 7.919, 0.147], [5.317, 9.265, 0.118], [9.281, 6.354, 3.252], [5.201, 3.717, 0.138], [7.18, 2.033, 1.23], [5.105, 1.11, 10.279], [9.198, 8.852, 9.432], [5.716, 0.695, 3.058], [7.535, 7.662, 0.336], [2.198, 9.174, 6.822], [3.34, 10.183, 9.086], [4.296, 6.475, 9.061], [6.729, 8.291, 5.419], [6.292, 8.421, 2.787], [3.112, 0.862, 3.669], [2.905, 2.464, 9.972], [1.035, 9.703, 3.404], [6.755, 8.85, 8.672], [0.757, 7.09, 9.412], [7.037, 2.863, 3.662], [8.174, 3.443, 10.126], [9.474, 9.065, 4.05], [0.423, 5.105, 5.011], [0.953, 0.617, 5.518], [9.759, 5.71, 0.606], [9.961, 4.948, 8.443], [0.45, 3.44, 0.109], [1.237, 1.2, 8.052], [10.069, 9.375, 1.37], [7.848, 10.029, 6.517], [7.392, 0.848, 9.026], [2.76, 5.409, 4.404], [5.866, 6.044, 6.926], [7.404, 5.11, 1.698], [9.46, 1.522, 7.074], [5.083, 3.721, 5.546], [3.632, 9.728, 2.121], [9.511, 3.829, 2.441], [5.45, 0.052, 7.589], [0.796, 9.739, 9.493], [4.829, 2.921, 8.293], [1.023, 7.718, 4.775], [4.588, 9.324, 4.514], [8.876, 7.048, 5.959], [4.982, 6.588, 1.023], [3.395, 6.198, 6.545], [3.679, 1.041, 6.336], [2.037, 3.115, 5.262], [2.568, 5.479, 0.277], [5.136, 6.557, 4.311], [1.015, 7.092, 2.092]], "Si": [[7.113, 1.519, 2.81], [3.815, 6.559, 10.602], [1.64, 4.238, 4.214], [4.563, 6.796, 7.525], [4.412, 10.439, 3.332], [7.866, 7.907, 9.434], [5.651, 8.048, 4.188], [0.163, 0.66, 7.003], [8.978, 5.307, 1.992], [0.686, 5.799, 8.341], [10.038, 9.832, 10.429], [4.579, 2.544, 9.825]]}}, "structure_relaxed_by_dft": {"cubic_cell_side_angstrom": 10.613, "positions_angstrom": {"Al": [[1.964, 0.201, 2.344], [0.139, 7.977, 3.211], [9.917, 10.477, 2.833], [1.081, 9.399, 5.33], [9.349, 5.681, 4.893], [7.649, 6.073, 6.928], [6.844, 3.439, 5.26], [5.889, 10.397, 9.395], [2.008, 3.954, 10.026], [6.3, 9.194, 6.965], [6.049, 7.951, 1.134], [7.822, 0.985, 7.291], [1.31, 6.885, 0.48], [0.279, 2.946, 1.866], [0.866, 8.555, 8.058], [5.005, 2.175, 6.775], [9.624, 4.389, 10.033], [8.148, 1.674, 10.352], [4.36, 5.314, 5.218], [3.709, 10.017, 7.343], [6.803, 3.803, 0.757], [1.997, 0.685, 9.529], [2.456, 1.503, 5.195], [8.521, 8.747, 5.47], [1.778, 6.405, 5.619], [3.562, 9.614, 0.276]], "O": [[7.997, 6.593, 8.532], [1.874, 4.739, 8.485], [1.568, 3.756, 2.69], [8.397, 0.639, 3.075], [8.0, 4.738, 5.696], [4.669, 8.38, 7.179], [9.611, 0.782, 10.497], [0.445, 1.265, 2.389], [6.77, 2.091, 6.41], [2.208, 0.25, 0.615], [0.854, 6.846, 7.1], [10.441, 9.579, 6.857], [2.847, 7.915, 0.146], [5.313, 9.251, 0.112], [9.266, 6.343, 3.254], [5.188, 3.715, 0.148], [7.182, 2.033, 1.237], [5.101, 1.102, 10.28], [9.198, 8.852, 9.437], [5.719, 0.692, 3.061], [7.534, 7.66, 0.348], [2.203, 9.173, 6.818], [3.34, 10.181, 9.081], [4.278, 6.471, 9.054], [6.73, 8.293, 5.407], [6.287, 8.421, 2.779], [3.116, 0.866, 3.67], [2.9, 2.455, 9.969], [1.049, 9.706, 3.414], [6.755, 8.833, 8.667], [0.752, 7.085, 9.401], [7.027, 2.869, 3.672], [8.153, 3.444, 10.122], [9.475, 9.061, 4.048], [0.422, 5.104, 4.996], [0.953, 0.626, 5.517], [9.753, 5.706, 0.594], [9.954, 4.931, 8.422], [0.437, 3.429, 0.096], [1.224, 1.215, 8.058], [10.078, 9.378, 1.38], [7.848, 10.019, 6.52], [7.391, 0.838, 9.027], [2.758, 5.411, 4.384], [5.882, 6.045, 6.937], [7.393, 5.112, 1.696], [9.443, 1.53, 7.053], [5.072, 3.717, 5.55], [3.633, 9.725, 2.114], [9.503, 3.821, 2.423], [5.45, 0.048, 7.584], [0.803, 9.735, 9.484], [4.821, 2.913, 8.292], [1.034, 7.72, 4.774], [4.58, 9.314, 4.512], [8.872, 7.046, 5.96], [4.972, 6.584, 1.021], [3.399, 6.19, 6.528], [3.673, 1.036, 6.334], [2.04, 3.122, 5.246], [2.548, 5.471, 0.268], [5.141, 6.548, 4.306], [1.008, 7.081, 2.095]], "Si": [[7.113, 1.525, 2.819], [3.798, 6.553, 10.597], [1.635, 4.24, 4.19], [4.566, 6.787, 7.518], [4.41, 10.435, 3.329], [7.872, 7.9, 9.437], [5.649, 8.042, 4.183], [0.157, 0.672, 7.001], [8.97, 5.306, 1.988], [0.685, 5.792, 8.328], [10.046, 9.832, 10.429], [4.575, 2.539, 9.828]]}}, "run_times": ["melt and quench on the learned potential PET-MAD-S 1.6, 6 runs (98 to 101 atoms): 2,888 to 3,543 s each on 4 vCPUs (Intel Xeon).", "r²SCAN+rVV10 relaxation in VASP, 6 runs (98 to 101 atoms): 196 to 472 s each on 16 vCPUs (AMD EPYC, Intel Xeon).", "r²SCAN response to a field in VASP, 4 runs (98 to 101 atoms): 432 to 685 s each on 16 vCPUs (AMD EPYC, Intel Xeon).", "r²SCAN+rVV10 force constants in VASP, 4 runs (98 to 101 atoms): 333 to 536 s each on 16 vCPUs (AMD EPYC, Intel Xeon).", "r²SCAN+rVV10 elastic constants in VASP, 5 runs (98 to 101 atoms): 475 to 720 s each on 16 vCPUs (AMD EPYC, Intel Xeon).", "HSE06 levels in VASP, 4 runs (98 to 101 atoms): 95 to 150 s each on 16 vCPUs (AMD EPYC, Intel Xeon).", "r²SCAN optical spectrum in VASP, 4 runs (98 to 101 atoms): 277 to 398 s each on 16 vCPUs (Intel Xeon).", "r²SCAN response to a field in VASP (again, by damped steps, as the Born charges had missed their sum rule) (101 atoms): 939 s on 16 vCPUs (Intel Xeon).", "r²SCAN+rVV10 elastic constants in VASP, with no result: 821 s on 16 vCPUs (AMD EPYC)."]}